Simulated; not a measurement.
{"material": "ScNiSi on 4H-SiC(000-1)", "family": "contacts to silicon carbide", "design": {"semiconductor": "4H-SiC", "face": "(000-1)", "contact": "ScNiSi"}, "name": "ScNiSi on 4H-SiC(000-1)", "semiconductor": "4H-SiC", "semiconductor_face": "(000-1)", "contact": "ScNiSi", "contact_structure": "relaxed from COD 1523283", "contact_space_group": "Pnma", "spin": "none, so any magnetic order is left out", "terminating_element": null, "segregated_element": null, "method": "Periodic cells of alternating semiconductor and contact, each with two interfaces and its own orientation of the contact, which takes the strain. The learned potential PET-MAD chose each cell's endings and arrangement. Our DFT code then relaxed all but the semiconductor's middle in r²SCAN (PAW, 480 eV). A barrier joins r²SCAN's Fermi level to the bulk's HSE06 band edges through the electrostatic potential in that middle, with spin–orbit coupling in the valence edge. It is the named face's, and the interface energy is the mean of that face's and the opposite one's. The interface energy is against the bulk semiconductor and the strained contact, whose strain energy is the learned potential's, at the chemical potentials given, which are in the middle of any range that is left free, and against the pure element for any added atoms. That with no reservoir has each cell at the potentials that favour it least, of those that the two crystals allow. A relaxation has settled once its forces are under 0.12 eV/Å and the next step promises under 0.03 eV, or once they are under 0.35 eV/Å and two steps have gained under 0.03 eV.", "check_against_measurements": {"summary": "This method failed its comparison with measurements on such contacts. Against 8 published barriers of cleanly laid or reacted contacts on bare 6H-SiC, it was 0.39 eV off (root mean square), and 0.18 eV too high on average. Seven more, on oxygen-covered 3C-SiC, were 0.71 eV too low. Over all 15, the difference between two contacts was 0.51 eV off, which is worse than the 0.41 eV of predicting none, and had the right sign in only 12 of 23 pairs that differ by 0.2 eV or more. Most compounds, and interface energies, are unchecked. The calculated gaps are 0.11 to 0.14 eV under the measured ones in Hara's thesis (Kyoto University). So these values are this method's, and aren't known to be a real contact's.", "properties": {}}, "notes": ["with one cell, the barrier is that of the arrangement found, and another search could give a different one", "on this polar face the barrier is rough, as the potential's slope in the semiconductor's middle is followed in a straight line to the face", "every interface is clean and at 0 K; the search lets the outer 3 to 4 Å of each crystal mix, which for a reactive metal can take up most or all of the contact, as that may be only 11 Å thick", "the search is short and can miss the lowest arrangement, and the barriers have no image lowering or band bending", "the k-mesh is shifted to leave out the zone's centre, so states at a band's very edge aren't sampled; a negative barrier means that the Fermi level lies in the band, and its size is rough", "VASP supplied the band edges' small steps from the k-mesh to the true extrema, and the spin–orbit shift", "the search could add or remove outer atoms, so the element that meets the contact needn't be the one that usually ends this face"], "electron_barrier_eV": 1.37, "hole_barrier_eV": 1.77, "hse06_band_gap_eV": 3.14, "interface_energy_J_per_m2": 1.73, "interface_energy_with_no_reservoir_J_per_m2": 2.77, "values_are": "means over the cells", "cells_without_a_result": 0, "barrier_standard_error_eV": 0.27, "barrier_standard_error_is": "from the 0.27 eV by which such a contact's cells usually scatter", "chemical_potentials_against_the_elements_eV": {"Si": -0.36, "C": -0.36, "Sc": -1.2, "Ni": -1.2}, "cells": [{"contact_face": "(100)", "contact_strains_percent": [2.0, 2.0], "area_angstrom2": 57.4, "formula": "C63Ni16Sc21Si80", "electron_barrier_eV": 1.37, "hole_barrier_eV": 1.77, "interface_energy_J_per_m2": 1.73, "rough_electron_barrier_at_the_opposite_face_eV": 1.4, "k_mesh": [4, 4, 1], "largest_force_eV_per_angstrom": 0.077, "relaxation_settled": true, "thickest_mixed_layer_angstrom": 0.0, "contact_atoms": 54, "contact_atoms_over_3.6_angstrom_from_the_semiconductors": 43, "structure_from_the_learned_potential": {"lattice_angstrom": [[6.152, 5.327, 0.0], [-7.689, 2.664, 0.0], [-1.525, 1.638, 37.974]], "species": ["Si", "Si", "Ni", "Ni", "Si", "Si", "Sc", "Sc", "Sc", "Sc", "Si", "Si", "Si", "Si", "Si", "Si", "Si", "Si", "C", "C", "C", "C", "C", "C", "C", "Si", "Si", "Si", "Si", "Si", "Si", "Si", "C", "C", "C", "C", "C", "C", "C", "Si", "Si", "Si", "Si", "Si", "Si", "Si", "C", "C", "C", "C", "C", "C", "C", "Si", "Si", "Si", "Si", "Si", "Si", "Si", "C", "C", "C", "C", "C", "C", "C", "Si", "Si", "Si", "Si", "Si", "Si", "Si", "C", "C", "C", "C", "C", "C", "C", "Si", "Si", "Si", "Si", "Si", "Si", "Si", "C", "C", "C", "C", "C", "C", "C", "Si", "Si", "Si", "Si", "Si", "Si", "Si", "C", "C", "C", "C", "C", "C", "C", "Si", "Si", "Si", "Si", "Si", "Si", "Si", "C", "C", "C", "C", "C", "C", "C", "Si", "Si", "Si", "Si", "Si", "Si", "Si", "C", "C", "C", "C", "C", "C", "C", "Sc", "Sc", "Sc", "Sc", "Sc", "Si", "Si", "Ni", "Ni", "Si", "Si", "Ni", "Ni", "Sc", "Sc", "Sc", "Sc", "Ni", "Ni", "Si", "Si", "Si", "Si", "Ni", "Ni", "Sc", "Sc", "Sc", "Sc", "Ni", "Ni", "Si", "Si", "Si", "Si", "Ni", "Ni", "Sc", "Sc", "Sc", "Sc", "Ni", "Ni"], "cartesian_positions_angstrom": [[0.01, 0.022, -14.842], [3.091, 2.689, -14.694], [0.019, 6.242, -14.32], [-3.079, 3.606, -14.261], [-3.849, 1.393, -14.319], [-0.769, 3.967, -14.314], [1.642, 4.402, -12.909], [-5.777, 3.401, -12.833], [-2.074, 6.07, -12.83], [-1.494, 1.304, -12.796], [-3.066, 3.536, -12.114], [1.524, 2.676, -10.492], [3.091, 5.301, -10.486], [0.025, 5.34, -10.488], [-7.688, 2.676, -10.472], [-4.55, 2.682, -10.304], [-3.094, 5.262, -10.286], [-1.584, 2.717, -10.289], [-1.538, 6.214, -9.838], [-1.539, 0.902, -9.822], [-6.142, 3.552, -9.826], [1.563, 6.211, -9.801], [-0.005, 3.576, -9.795], [3.066, 3.537, -9.778], [-3.078, 3.552, -9.567], [-6.151, 3.56, -7.896], [-1.532, 6.217, -7.898], [-1.541, 0.889, -7.891], [1.546, 6.21, -7.887], [0.003, 3.564, -7.884], [3.067, 3.552, -7.878], [-3.078, 3.554, -7.743], [0.002, 7.108, -7.287], [4.618, 4.44, -7.284], [-0.002, 1.779, -7.283], [1.537, 4.443, -7.266], [-1.52, 4.456, -7.234], [-3.074, 1.755, -7.232], [-4.636, 4.451, -7.229], [-0.001, 1.776, -5.364], [1.538, 4.442, -5.359], [-4.624, 4.446, -5.338], [4.617, 4.44, -5.364], [-3.074, 1.764, -5.339], [-1.526, 4.448, -5.34], [0.0, 7.107, -5.366], [-6.157, 3.551, -4.727], [3.077, 3.559, -4.726], [-3.074, 3.552, -4.727], [-1.535, 6.222, -4.727], [-1.533, 0.884, -4.727], [0.005, 3.549, -4.726], [1.533, 6.215, -4.725], [-6.152, 3.552, -2.832], [3.076, 3.552, -2.832], [-3.076, 3.552, -2.832], [-1.538, 6.215, -2.832], [-1.538, 0.888, -2.832], [0.0, 3.552, -2.832], [1.538, 6.215, -2.832], [-4.614, 2.664, -2.209], [-3.076, 5.327, -2.209], [-1.538, 2.664, -2.209], [0.0, 5.327, -2.209], [0.0, 0.0, -2.209], [1.538, 2.664, -2.209], [3.076, 5.327, -2.209], [-4.614, 2.664, -0.315], [-3.076, 5.327, -0.315], [-1.538, 2.664, -0.315], [0.0, 5.327, -0.315], [0.0, 0.0, -0.315], [1.538, 2.664, -0.315], [3.076, 5.327, -0.315], [-6.152, 3.552, 0.315], [3.076, 3.552, 0.315], [-3.076, 3.552, 0.315], [-1.538, 6.215, 0.315], [-1.538, 0.888, 0.315], [0.0, 3.552, 0.315], [1.538, 6.215, 0.315], [-6.152, 3.552, 2.203], [3.076, 3.552, 2.203], [-3.076, 3.552, 2.203], [-1.538, 6.215, 2.203], [-1.538, 0.888, 2.203], [0.0, 3.552, 2.203], [1.538, 6.215, 2.203], [0.0, 1.776, 2.826], [1.538, 4.44, 2.826], [-4.614, 4.44, 2.826], [4.614, 4.44, 2.826], [-3.076, 1.776, 2.826], [-1.538, 4.44, 2.826], [0.0, 7.103, 2.826], [0.0, 1.775, 4.719], [1.538, 4.439, 4.723], [-4.611, 4.441, 4.724], [4.614, 4.439, 4.72], [-3.08, 1.777, 4.722], [-1.538, 4.434, 4.723], [-0.001, 7.103, 4.72], [-6.149, 3.552, 5.35], [3.076, 3.554, 5.358], [-3.076, 3.55, 5.364], [-1.538, 6.211, 5.35], [-1.541, 0.89, 5.348], [0.002, 3.548, 5.358], [1.533, 6.214, 5.357], [-1.539, 0.896, 7.228], [-6.146, 3.546, 7.232], [-1.547, 6.207, 7.233], [1.527, 6.214, 7.244], [0.004, 3.538, 7.246], [3.08, 3.558, 7.248], [-3.076, 3.548, 7.259], [6.147, 5.325, 7.823], [3.075, 5.345, 7.856], [1.549, 2.654, 7.867], [-0.012, 5.313, 7.866], [-3.08, 5.333, 7.872], [-4.623, 2.653, 7.873], [-1.526, 2.658, 7.878], [-0.007, 0.003, 9.7], [3.076, 5.397, 9.749], [-0.064, 5.281, 9.757], [1.602, 2.622, 9.764], [-3.083, 5.306, 9.779], [-4.597, 2.666, 9.777], [-1.539, 2.666, 9.788], [3.082, 3.617, 10.397], [-3.072, 3.545, 10.36], [1.491, 6.189, 10.42], [-1.562, 6.232, 10.417], [-6.164, 3.513, 10.425], [0.044, 3.509, 10.44], [-1.511, 0.898, 10.447], [1.546, 4.42, 11.968], [4.569, 4.393, 11.997], [0.029, 7.069, 11.958], [0.058, 1.791, 12.08], [-2.99, 3.38, 12.565], [3.032, 2.607, 13.738], [-1.526, 7.89, 13.955], [-2.248, 5.581, 13.935], [-5.306, 3.03, 13.956], [2.298, 6.499, 14.103], [-0.706, 3.827, 14.151], [-1.569, 1.629, 14.34], [1.535, 4.324, 14.55], [4.045, 4.492, 15.536], [1.021, 1.895, 15.553], [-0.101, 6.237, 15.551], [-3.194, 3.607, 15.596], [2.42, 6.447, 16.633], [-0.651, 3.807, 16.684], [-1.421, 1.563, 16.83], [1.66, 4.222, 16.945], [-5.274, 2.895, 17.372], [-2.189, 5.574, 17.394], [-1.432, 7.801, 17.619], [-4.496, 5.115, 17.666], [0.58, 2.337, 18.706], [3.682, 5.016, 18.701], [0.246, 5.86, 18.748], [-2.822, 3.181, 18.736], [-5.401, 3.063, 19.806], [-2.336, 5.715, 19.822], [6.12, 5.286, 20.03], [3.035, 2.632, 20.038], [2.281, 6.622, 20.619], [-0.807, 3.956, 20.636], [-1.552, 1.718, 20.663], [1.511, 4.405, 20.723], [0.962, 1.949, 21.849], [4.012, 4.573, 21.851], [-0.186, 6.354, 21.881], [-3.278, 3.68, 21.888], [2.319, 6.538, 23.17], [-0.773, 3.9, 23.176]]}, "structure_relaxed_in_r2scan": {"lattice_angstrom": [[6.152, 5.327, 0.0], [-7.689, 2.664, 0.0], [-1.534, 1.687, 37.979]], "species": ["Si", "Si", "Ni", "Ni", "Si", "Si", "Sc", "Sc", "Sc", "Sc", "Si", "Si", "Si", "Si", "Si", "Si", "Si", "Si", "C", "C", "C", "C", "C", "C", "C", "Si", "Si", "Si", "Si", "Si", "Si", "Si", "C", "C", "C", "C", "C", "C", "C", "Si", "Si", "Si", "Si", "Si", "Si", "Si", "C", "C", "C", "C", "C", "C", "C", "Si", "Si", "Si", "Si", "Si", "Si", "Si", "C", "C", "C", "C", "C", "C", "C", "Si", "Si", "Si", "Si", "Si", "Si", "Si", "C", "C", "C", "C", "C", "C", "C", "Si", "Si", "Si", "Si", "Si", "Si", "Si", "C", "C", "C", "C", "C", "C", "C", "Si", "Si", "Si", "Si", "Si", "Si", "Si", "C", "C", "C", "C", "C", "C", "C", "Si", "Si", "Si", "Si", "Si", "Si", "Si", "C", "C", "C", "C", "C", "C", "C", "Si", "Si", "Si", "Si", "Si", "Si", "Si", "C", "C", "C", "C", "C", "C", "C", "Sc", "Sc", "Sc", "Sc", "Sc", "Si", "Si", "Ni", "Ni", "Si", "Si", "Ni", "Ni", "Sc", "Sc", "Sc", "Sc", "Ni", "Ni", "Si", "Si", "Si", "Si", "Ni", "Ni", "Sc", "Sc", "Sc", "Sc", "Ni", "Ni", "Si", "Si", "Si", "Si", "Ni", "Ni", "Sc", "Sc", "Sc", "Sc", "Ni", "Ni"], "cartesian_positions_angstrom": [[-0.012, 0.006, -14.762], [3.068, 2.687, -14.701], [0.025, 6.228, -14.382], [-3.11, 3.603, -14.286], [-3.876, 1.388, -14.261], [-0.799, 3.918, -14.257], [1.584, 4.43, -12.896], [-5.821, 3.503, -12.805], [-1.842, 6.023, -12.702], [-1.603, 1.188, -12.741], [-3.081, 3.537, -12.138], [1.53, 2.686, -10.505], [3.071, 5.289, -10.502], [0.039, 5.327, -10.504], [-7.689, 2.674, -10.505], [-4.55, 2.675, -10.312], [-3.107, 5.262, -10.291], [-1.589, 2.723, -10.299], [-1.54, 6.212, -9.841], [-1.541, 0.9, -9.832], [-6.144, 3.552, -9.825], [1.561, 6.219, -9.775], [-0.011, 3.563, -9.776], [3.069, 3.533, -9.751], [-3.082, 3.551, -9.548], [-6.152, 3.556, -7.902], [-1.533, 6.216, -7.908], [-1.54, 0.888, -7.904], [1.546, 6.214, -7.888], [-0.001, 3.558, -7.888], [3.071, 3.547, -7.876], [-3.079, 3.552, -7.738], [0.0, 7.107, -7.275], [4.62, 4.441, -7.273], [-0.002, 1.774, -7.272], [1.536, 4.442, -7.256], [-1.523, 4.456, -7.225], [-3.07, 1.756, -7.22], [-4.635, 4.444, -7.216], [-0.001, 1.774, -5.366], [1.537, 4.441, -5.359], [-4.628, 4.444, -5.338], [4.618, 4.441, -5.365], [-3.073, 1.762, -5.34], [-1.527, 4.45, -5.342], [-0.001, 7.106, -5.366], [-6.158, 3.549, -4.719], [3.077, 3.558, -4.721], [-3.075, 3.552, -4.722], [-1.536, 6.222, -4.72], [-1.533, 0.884, -4.719], [0.004, 3.548, -4.721], [1.533, 6.215, -4.72], [-6.152, 3.552, -2.832], [3.076, 3.552, -2.832], [-3.076, 3.552, -2.832], [-1.538, 6.215, -2.832], [-1.538, 0.888, -2.832], [0.0, 3.552, -2.832], [1.538, 6.215, -2.832], [-4.614, 2.664, -2.209], [-3.076, 5.327, -2.209], [-1.538, 2.664, -2.209], [0.0, 5.327, -2.209], [0.0, 0.0, -2.209], [1.538, 2.664, -2.209], [3.076, 5.327, -2.209], [-4.614, 2.664, -0.315], [-3.076, 5.327, -0.315], [-1.538, 2.664, -0.315], [0.0, 5.327, -0.315], [0.0, 0.0, -0.315], [1.538, 2.664, -0.315], [3.076, 5.327, -0.315], [-6.152, 3.552, 0.315], [3.076, 3.552, 0.315], [-3.076, 3.552, 0.315], [-1.538, 6.215, 0.315], [-1.538, 0.888, 0.315], [0.0, 3.552, 0.315], [1.538, 6.215, 0.315], [-6.152, 3.552, 2.203], [3.076, 3.552, 2.203], [-3.076, 3.552, 2.203], [-1.538, 6.215, 2.203], [-1.538, 0.888, 2.203], [0.0, 3.552, 2.203], [1.538, 6.215, 2.203], [0.0, 1.776, 2.826], [1.538, 4.44, 2.826], [-4.614, 4.44, 2.826], [4.614, 4.44, 2.826], [-3.076, 1.776, 2.826], [-1.538, 4.44, 2.826], [0.0, 7.103, 2.826], [0.004, 1.771, 4.719], [1.54, 4.435, 4.722], [-4.609, 4.436, 4.723], [4.616, 4.435, 4.72], [-3.076, 1.772, 4.722], [-1.536, 4.432, 4.722], [0.002, 7.098, 4.719], [-6.146, 3.546, 5.347], [3.079, 3.549, 5.355], [-3.073, 3.544, 5.361], [-1.535, 6.206, 5.347], [-1.536, 0.885, 5.344], [0.004, 3.544, 5.355], [1.536, 6.21, 5.353], [-1.532, 0.889, 7.228], [-6.142, 3.537, 7.233], [-1.54, 6.2, 7.234], [1.535, 6.21, 7.244], [0.007, 3.533, 7.245], [3.087, 3.55, 7.247], [-3.07, 3.54, 7.258], [6.154, 5.316, 7.825], [3.08, 5.338, 7.851], [1.553, 2.648, 7.86], [-0.002, 5.307, 7.864], [-3.072, 5.324, 7.867], [-4.617, 2.647, 7.874], [-1.52, 2.65, 7.876], [0.003, -0.013, 9.707], [3.096, 5.373, 9.741], [-0.046, 5.283, 9.756], [1.594, 2.605, 9.751], [-3.066, 5.288, 9.774], [-4.589, 2.661, 9.785], [-1.542, 2.648, 9.792], [3.088, 3.598, 10.379], [-3.064, 3.534, 10.366], [1.508, 6.174, 10.432], [-1.542, 6.222, 10.411], [-6.167, 3.506, 10.417], [0.052, 3.502, 10.446], [-1.502, 0.868, 10.433], [1.572, 4.388, 11.903], [4.609, 4.301, 12.015], [0.068, 7.098, 12.006], [-0.011, 1.778, 12.097], [-2.998, 3.399, 12.606], [3.023, 2.621, 13.761], [-1.538, 7.898, 13.968], [-2.248, 5.606, 14.03], [-5.316, 3.042, 13.99], [2.306, 6.528, 14.155], [-0.71, 3.857, 14.156], [-1.558, 1.65, 14.361], [1.526, 4.348, 14.505], [3.996, 4.565, 15.538], [0.988, 1.94, 15.552], [-0.102, 6.247, 15.587], [-3.197, 3.623, 15.648], [2.38, 6.515, 16.72], [-0.702, 3.861, 16.745], [-1.447, 1.613, 16.849], [1.623, 4.277, 16.938], [-5.302, 2.956, 17.408], [-2.238, 5.638, 17.413], [-1.468, 7.858, 17.64], [-4.543, 5.175, 17.664], [0.576, 2.365, 18.725], [3.67, 5.034, 18.719], [0.201, 5.904, 18.775], [-2.848, 3.24, 18.782], [-5.406, 3.082, 19.842], [-2.332, 5.725, 19.87], [6.108, 5.3, 20.059], [3.034, 2.648, 20.052], [2.266, 6.642, 20.634], [-0.818, 3.971, 20.681], [-1.567, 1.739, 20.703], [1.505, 4.43, 20.692], [0.935, 1.983, 21.88], [3.994, 4.615, 21.895], [-0.188, 6.368, 21.908], [-3.294, 3.691, 21.942], [2.293, 6.556, 23.109], [-0.803, 3.945, 23.164]]}}], "notes_on_the_results": {"notes": ["the search could add or remove atoms at the chemical potentials given, as if from a reservoir, and the interface energy includes what that gained; had the two crystals been their only source, with pure elements left over, the same cells would give 2.77 J/m², or less if those elements reacted in turn"]}, "run_times": ["structure search with the learned potential PET-MAD (180 atoms): 934 s on 16 vCPUs (AMD EPYC).", "r²SCAN relaxation in our DFT code (180 atoms): 153 s on 16 vCPUs (AMD EPYC).", "r²SCAN single point in our DFT code (180 atoms): 1,474 s on 16 vCPUs (Intel Xeon)."]}